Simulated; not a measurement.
{"formula": "RbGaBr3", "space_group": "P2_1/c", "property": "band gap", "method": {"name": "HSE06, without phonons or spin–orbit coupling, but for the values that name the coupling", "program": "dft"}, "notes": ["HSE06's band edges were sought on its k-mesh, at points where the ground state's bands lie at or near their edges, and where its own levels pointed to a narrower gap. So a place that symmetry doesn't fix is usually taken from those bands, and is only rough.", "Coordinates of k are in the reciprocal axes of the conventional cell."], "caution": "The crystal's structure or ground state is in some doubt; see the notes after the results.", "values": {"band_gap_eV": 4.35, "gap_type": "indirect", "valence_top_at": "Γ", "conduction_bottom_at": "zone-boundary point k = (0.5, 0, 0)", "least_direct_gap_eV": 4.45, "least_direct_gap_at": "near k = (0.04, 0.03, −0.22)", "band_gap_with_spin_orbit_eV": 4.34}, "structure": {"cell": {"a": 7.347, "b": 8.823, "c": 12.738, "beta": 122.46}, "sites": [["Rb", "4e", 0.1907, 0.1262, 0.246], ["Ga", "4e", 0.1258, 0.5972, 0.0603], ["Br", "4e", 0.0664, 0.184, 0.9349], ["Br", "4e", 0.3178, 0.6894, 0.9703], ["Br", "4e", 0.372, 0.5184, 0.2693]], "relaxed_in": "r²SCAN+rVV10", "starting_structure": "a calculated one from the Alexandria database"}, "ground_state": {"method": "r²SCAN+rVV10", "program": "dft", "energy_above_hull_meV_per_atom": 0, "band_gap_eV": 3.71, "magnetic_order": "none"}, "notes_on_the_results": {"notes": ["The gap with spin–orbit coupling is HSE06's, less the 0.01 eV that the coupling takes from the gap in r²SCAN on this structure.", "The remaining notes are on the crystal's structure and ground state.", "Learned potentials relaxed some other structures of this formula and put them higher, and DFT didn't calculate them, so one may still be lower."], "on_the_method": {"known_error": "In our tests on ten ionic halides to which it gave 4 to 6 eV, HSE06 was 1.1 to 2.6 eV narrower than the measured band gap."}}, "run_times": {"this_property": ["HSE06 single point with band energies (20 atoms, 12 k-points, bands at 7 k-points): 34 s on 32 vCPUs (Intel Xeon).", "r²SCAN single point (20 atoms, 12 k-points): 19 s on 4 vCPUs (Intel Xeon).", "r²SCAN single point (20 atoms, 60 k-points): 11 s on 16 vCPUs (Intel Xeon).", "r²SCAN single point with band energies, 2 runs (20 atoms, 12 k-points): 8 s (bands at 47 k-points) and 20 s (bands at 22 k-points) on 16 vCPUs.", "r²SCAN single point with band energies (20 atoms, 12 k-points, bands at 10 k-points): 26 s on 4 vCPUs (Intel Xeon).", "r²SCAN+SOC single point with band energies (20 atoms, 12 k-points, with a search for the band edges over many further k-points): 35 s on 16 vCPUs (Intel Xeon).", "Together these used 41 vCPU-minutes.", "Of these, the runs added for a study of the band edges with spin–orbit coupling (methods run: r²SCAN, r²SCAN+SOC) used 23 vCPU-minutes.", "A calculation may also rest on runs that weren't added for it."]}}